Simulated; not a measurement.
{"formula": "Zn3Rh3O8", "space_group": "R-3m", "property": "electric field gradients and quadrupole couplings", "method": {"name": "r²SCAN", "program": "dft", "known_error": "In our tests on 74 crystals, none a known magnet or with a U, 83 quadrupole couplings lay typically 10% from the measured ones, but small ones can be far off, and in four salts with nearly degenerate d orbitals Fe's Mössbauer splittings were mostly 1.6 to 3 times too large."}, "notes": ["The gradients are for atoms at rest. Vzz is the tensor's principal value of largest size. A coupling is the size of eQVzz/h, for the isotope's tabulated quadrupole moment Q (Stone, IAEA, INDC(NDS)-0833, 2021). A site's number counts its element's sites in the structure's order.", "The gradients are those of the magnetic state, whose order, uneven filling of the orbitals or slight distortion can give a site a gradient or an asymmetry that the structure's symmetry forbids. Where it makes a site's atoms differ, the largest is given. An NQR line leaves out the hyperfine field of that order, which would split it.", "The remaining notes are on the crystal's structure and ground state.", "Without a U, r²SCAN can turn an insulating oxide or halide with moments into a metal.", "r²SCAN can give a metal moments that are too large, or that the real one lacks, and can choose the wrong order."], "caution": "Some of these results are doubtful; see the notes after them.", "structure": {"cell": {"a": 6.061, "c": 14.441}, "sites": [["Zn", "3a", 0, 0, 0], ["Zn", "6c", 0, 0, 0.3812], ["Rh", "9d", 0.5, 0, 0.5], ["O", "6c", 0, 0, 0.241], ["O", "18h", 0.1554, 0.8446, 0.0901]], "relaxed_in": "r²SCAN", "starting_structure": "a calculated one from the Alexandria database"}, "values": {"sites": {"Zn1": {"Vzz_1e21_V_per_m2": 0.19, "asymmetry": 0.0, "Vzz_axis": "along c", "isotope": "67Zn", "quadrupole_coupling_size_MHz": 0.554, "highest_NQR_line_MHz": 0.166}, "Zn2": {"Vzz_1e21_V_per_m2": 1.48, "asymmetry": 0.0, "Vzz_axis": "along c (towards a neighbouring O)", "isotope": "67Zn", "quadrupole_coupling_size_MHz": 4.38, "highest_NQR_line_MHz": 1.31}, "Rh": {"Vzz_1e21_V_per_m2": -3.92, "asymmetry": 1.0}, "O1": {"Vzz_1e21_V_per_m2": 0.18, "asymmetry": 0.0, "isotope": "17O", "quadrupole_coupling_size_MHz": 0.114, "highest_NQR_line_MHz": 0.034}, "O2": {"Vzz_1e21_V_per_m2": -5.29, "asymmetry": 0.0, "isotope": "17O", "quadrupole_coupling_size_MHz": 3.28, "highest_NQR_line_MHz": 0.983}}}, "ground_state": {"method": "r²SCAN", "program": "dft", "energy_above_hull_meV_per_atom": 9, "magnetic_order": "antiferromagnetic", "kind_of_order_is_decided_in_this_method": false}, "notes_on_the_results": {"notes": ["At Rh, O1 and O2, a coarser mesh of k-points may change the gradient by up to a quarter, or by 0.04 × 10²¹ V/m² where it is small.", "Where the asymmetry is near 1, Vzz's sign and axis say little.", "The remaining notes are on the crystal's structure and ground state.", "The magnetic order is undecided, since the lowest states are too close to rank with confidence."]}, "run_times": {"this_property": ["r²SCAN single point with electric field gradients, 2 runs (28 atoms, spin-polarised): 30 s (196 k-points) and 35 s (392 k-points) on 16 vCPUs (AMD EPYC)."]}}